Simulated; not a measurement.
{"formula": "NiO", "space_group": "Fm-3m", "property": "an error bar on a formation energy", "method": {"name": "BEEF-vdW's ensemble, starting from the crystal as relaxed in r²SCAN+U (U = 2.4 eV on Ni)", "program": "VASP 6.6.1", "settings": {"compare": "elements"}, "run_in": "BEEF-vdW", "as_run": ["Energies in BEEF-vdW, by VASP. Each spread is one standard deviation over its ensemble of functionals, with the structures and densities held.", "The crystal was relaxed again in BEEF-vdW, from its ground state's magnetic order, and its volume grew by 3.3%."], "by_quantity": ["formation energy: BEEF-vdW, with its ensemble's spread"], "in_general": "The crystal, its elements and competing phases are relaxed in BEEF-vdW, a trained functional with an ensemble of variants (Wellendorff et al., 2012). Of our 124 nonmagnetic compounds, 65% had a measured enthalpy within one spread. BEEF-vdW's formation enthalpies were 0.18 eV per atom too shallow for insulators, 0.12 for carbides, nitrides and borides, and about right for intermetallics. The spread misses errors that all variants share, as in NiO. VASP gives the energies, their parts, forces and stresses, and ASE makes the ensemble's members from the parts. Our own scripts step the structures to their minima, take differences between phases, and work out the members' spread and shares."}, "notes": ["Energies in BEEF-vdW, by VASP. Each spread is one standard deviation over its ensemble of functionals, with the structures and densities held.", "It wasn't set against any competing phase.", "BEEF-vdW is run without the Hubbard U that the ground state had on Ni, so a partly filled shell's gap may shrink or close.", "All the ensemble's functionals are GGAs, so its spread leaves out what a U or exact exchange would do to d or f electrons with moments. Our 124 test compounds had no moments."], "structure": {"cell": {"a": 4.183}, "sites": [["Ni", "4a", 0, 0, 0], ["O", "4b", 0.5, 0.5, 0.5]], "relaxed_in": "r²SCAN+U (U = 2.4 eV on Ni)", "starting_structure": "a measured one from the Crystallography Open Database"}, "values": {"formation_energy_in_BEEF-vdW_in_eV_per_atom": -0.678, "spread_of_the_formation_energy_over_BEEF-vdW's_ensemble_in_eV_per_atom": 0.227}, "notes_on_the_results": {"notes": ["The crystal was relaxed again in BEEF-vdW, from its ground state's magnetic order, and its volume grew by 3.3%.", "Formation energy: −0.678 eV per atom, with a spread of 0.227, from ferromagnetic fcc Ni (space group Fm-3m) and O₂ molecules."], "on_the_method": {"uncertainty_of_the_calculation": {"formation energy": "0.23 eV per atom"}}}, "run_times": {"this_calculation": ["VASP, BEEF-vdW single point, 2 runs (4 atoms, spin-polarised): 24 s (108 k-points, light settings) and 58 s (500 k-points) on 16 vCPUs.", "The learned potential PET-OMat, finite-difference Hessian to precondition DFT's relaxation (4 atoms): 6 s on 4 vCPUs (Intel Xeon).", "VASP, BEEF-vdW relaxation (4 atoms, 108 k-points, spin-polarised, 3 steps): 65 s on 16 vCPUs (AMD EPYC).", "VASP, BEEF-vdW single point with its error ensemble, 3 runs (spin-polarised): from 29 s (4 atoms, 500 k-points) to 4.4 min (2 atoms, 1 k-point) on 16 vCPUs, summing to 5.5 min.", "Together these used 2.1 vCPU-hours."]}}